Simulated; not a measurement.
{"formula": "Mg2Pb", "space_group": "Fm-3m", "property": "the elastic constants, and the bulk, shear and Young's moduli", "method": {"name": "small strains, starting from the crystal as relaxed in r²SCAN", "program": "VASP 6.6.1", "run_in": "r²SCAN", "as_run": ["VASP strained the relaxed crystal, in r²SCAN."], "in_general": "The cell is strained slightly along each independent direction, its atoms are relaxed, and the elastic constants are read from the stresses, in the ground state's own method and magnetic order. The moduli are Hill's means for a dense polycrystal at 0 K. They say how a perfect crystal gives at first, and nothing of when it yields or breaks. Our DFT code, VASP or ABINIT gives the forces and stresses, and our own scripts fit the constants to them. Outside our DFT code they also relax the atoms, and they correct VASP's stress for its cutoff."}, "notes": ["VASP strained the relaxed crystal, in r²SCAN."], "values": {"bulk_modulus_in_GPa": 43, "shear_modulus_in_GPa": 33, "Young's_modulus_in_GPa": 79}, "structure": {"cell": {"a": 6.813}, "sites": [["Mg", "8c", 0.25, 0.25, 0.25], ["Pb", "4a", 0, 0, 0]], "relaxed_in": "r²SCAN", "starting_structure": "a measured one from the Crystallography Open Database"}, "notes_on_the_results": {"notes": ["Elastic constants in GPa (atoms relaxed under strains of about 1%): C₁₁ = 81.1, C₁₂ = 23.9, C₄₄ = 36.9.", "A polycrystal, by Hill's mean: bulk modulus 43.0 GPa, shear modulus 33.3 GPa, Young's modulus 79.4 GPa, Poisson's ratio 0.19."]}, "run_times": {"this_calculation": ["The learned potential PET-OMat, finite-difference Hessian to precondition DFT's relaxation, 2 runs (3 atoms): 6 to 7 s each on 4 vCPUs (AMD EPYC).", "VASP, r²SCAN relaxation in a fixed cell for the elastic constants, 2 runs (3 atoms, 15×15×15 k-mesh): 3.7 min (2 steps) and 7.3 min (3 steps) on 16 vCPUs (AMD EPYC).", "Together these used 3.0 vCPU-hours."]}}